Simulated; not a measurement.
{"formula": "Zr5C4N", "space_group": "Immm", "property": "Bader charges", "method": {"name": "r²SCAN, with Bader's analysis of the density", "program": "our DFT code", "known_error": "In our tests on over 100 crystals, our DFT code's and VASP's mean charges of an element differed by 0.01 e in the median, and by about 0.3 e at most, in perchlorates, where our DFT code's match a calculation with all the electrons."}, "notes": ["Sites are numbered by element in the order of the structure's list, and are given only where an element's atoms differ by 0.05 e or more.", "A Bader charge is not an oxidation state: in a salt it's usually smaller, and in an alloy it also counts how the atoms share the space.", "Our own script averages the atoms' charges, and gives any maximum of the density on a bond between two like atoms of a non-metal or metalloid to those atoms.", "Electrons between the atoms, as in an electride, count as an atom's unless the density has a maximum there."], "values": {"mean_charges_e": {"Zr": 2.02, "C": -2.06, "N": -1.87}, "charges_of_unlike_sites_e": {"Zr1": 2.05, "Zr2": 1.99, "Zr3": 2.05}, "mean_basin_volumes_Å3": {"Zr": 11.5, "C": 14.5, "N": 13.4}}, "structure": {"cell": {"a": 3.317, "b": 4.683, "c": 16.587}, "sites": [["Zr", "2a", 0, 0, 0], ["Zr", "4i", 0, 0, 0.2], ["Zr", "4i", 0, 0, 0.3988], ["C", "4j", 0.5, 0, 0.0987], ["C", "4j", 0.5, 0, 0.302], ["N", "2d", 0.5, 0, 0.5]], "relaxed_in": "r²SCAN", "starting_structure": "a calculated one from the Alexandria database"}, "ground_state": {"method": "r²SCAN", "program": "our DFT code", "energy_above_hull_meV_per_atom": 0, "magnetic_order": "none"}, "run_times": {"this_property": ["Our DFT code, r²SCAN single point with Bader charges (10 atoms, 675 k-points): 21 s on 4 vCPUs (AMD EPYC)."]}}